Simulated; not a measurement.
{"film": "amorphous GeSe₂", "gas": "CH₄", "method": "Plane-wave PAW DFT in VASP 6.6.1, at Γ, in fixed periodic cells with one neutral molecule or atom of the gas. The learned potential PET-MAD-S 1.6, with D3, proposed the sites and paths, and chose the optimiser's steps. Any structure here was then relaxed on r²SCAN+rVV10's own forces, with a cutoff of 400 eV and VASP's standard PAW datasets for most non-metals. Those settings also gave the vibrations, and leave multiple bonds such as N₂'s about 1% too long. Energies are single points at those structures, with more accurate datasets and a cutoff of 600 eV, in r²SCAN+rVV10, rev-vdW-DF2, PBE0-D3(BJ) and r²SCAN. The last lacks long-range dispersion, and any of them may prefer another site or path than the first's. Spin is assumed to be absent. Energies have no zero-point or thermal term, unless they say so.", "cells": "The film is modelled by 6 periodic cells, with no surface, which were chosen from 10 for a low energy and a wide gap. First a learned NEP potential quenched them from the melt at a median of about 0.5 K/ps under 0.3 GPa, and the learned PET-MAD-S 1.6 annealed those. r²SCAN, in an earlier build of our DFT code, then aged each by keeping whichever of over 100 local disturbances lowered it, and r²SCAN+rVV10 relaxed it to zero stress. This case tried 5 of them, with their atoms relaxed again in VASP.", "check_against_measurements": "This case has no verdict of its own. r²SCAN+rVV10's medians, with zero-point energy, were compared with measurements by marks that were set beforehand. Plain, melt-quenched amorphous SiO₂ passes, against silica glass. For He, Ne, H₂, O₂, Ar and N₂ the barriers to diffusion are off by 0.11 eV (14%) on average, and the permeabilities, at 200 to 1,000 °C, by a factor of 5. With Kr too, the permeabilities' activation energies are off by 0.16 eV (19%). Ar's barriers are too high, and O₂'s and N₂'s too low. SiO₂ of ordinary density that was built by bond switching is too open: its permeabilities are about 30 times too high, and their activation energies just miss their mark of 25%. A looser set of four barriers to diffusion, whose real films may differ from these cells, is off by 44%, and misses its mark of 35%. He's in amorphous ZrSiO₄ is within 1%, and water's is too low by under 10% in SiO₂ and by about a quarter in porous SiCOH, but H₂'s in hydrogenated carbon is six times too high. Against membranes that probably have pores or defects, with no mark, the activation energies of He and H₂ in SiC:H are six to eight times too high, and in the most methylated SiCOH, He's is about 20% too high and CO₂'s a third of the measured one. So a deposited film may pass a gas far more easily than these cells do.", "known_errors": "These are of the barrier to permeation in r²SCAN+rVV10, with percentages of the values' mean size. A case's cells scatter by 0.42 eV (37%) on average, as a standard deviation, so a median of five is itself rough. In cells of 22 films, nearly all of light elements, eight k-points or single points in a second code (our DFT code) each moved it by under 0.01 eV (under 1%) on average. Relaxing at the final settings moved it by 0.02 eV (1%), mostly through one cell that fell by a fifth. In the learned potential, eight copies of the cell with one molecule lowered it by 0.04 eV (3%) on average, and by up to 0.12 eV, in the 20 that converged. A harder search from another seed gave the same value, to 0.03 eV, in 24 of 28 cells, a lower one in two, a higher one in one, and no path in one. ", "film_alone": {"atoms_in_a_cell": {"Ge": 34, "Se": 68}, "density_g_per_cm3": 4.17, "median_gap_at_Γ_eV": {"r²SCAN+rVV10": 1.17, "rev-vdW-DF2": 0.94, "PBE0-D3(BJ)": 2.36, "r²SCAN": 1.17}}, "definitions": "A cell's path is the lowest that was found on which the gas can go on without end, in any one direction, through the periodic film. A window is a narrow place between two voids, and a top is a maximum of the energy along a path. The barrier to permeation is the highest top's energy minus the free gas's, and is negative where the whole path lies below that. The barrier to diffusion is that top's energy minus the cell's lowest site's, for a gas that has come to equilibrium among the sites. The gas has to stay whole, with no new covalent bond, though it may bind to a metal's ion, and H₂O, NH₃, HF and H₂ to any cation. Nothing here includes pinholes, cracks, grain boundaries, pores wider than a cell or transport after a reaction, any of which can carry far more in a real film. The potential searched the windows, dropping any hop in which the gas reacts, and it alone shows that a path joins up. DFT converged those of its tops that could be the highest, and their rivals, and then relaxed to both sides of the highest. A ring is a loop of the film's bonds at that top. The gas is followed in straight lines from the top to the minima on both sides, and may cross the smallest ring well before or after the top, which counts only if that ring is still whole. A larger ring is also named if one was found around the gas at the top. A top's lowest vibration is taken for the one along the path, and is left out. The gas's vibrations are harmonic, with the film held. One whose force constant is negative or under 0.05 eV/Å² is listed as soft, and is raised to that wherever it's used. The film's strain energy is that of its atoms as they stand, with the gas taken away, minus the relaxed film's. Two of the film's atoms count as bonded up to 0.33 Å beyond their covalent radii's sum, but not a metal to a metal, Si or Ge, nor two cations that only share an edge. A bond is listed as broken or made only if their distance also changes by more than 0.5 Å.", "cells_with_a_value": 5, "doubts": ["Some of these results are doubtful; see the notes after them."], "median_barrier_to_permeation_eV": {"r²SCAN+rVV10": 0.84, "rev-vdW-DF2": 0.87, "PBE0-D3(BJ)": 0.71, "r²SCAN": 1.1}, "methods_with_dispersion_agree_on_that": {"on_the_sign": true, "spread_eV": 0.16, "as_a_percent_of_r²SCAN+rVV10's": 19}, "median_barrier_to_diffusion_eV": {"r²SCAN+rVV10": 1.07, "rev-vdW-DF2": 1.08, "PBE0-D3(BJ)": 1.04, "r²SCAN": 1.06}, "r²SCAN+rVV10's_medians_with_the_gas's_zero-point_energy_eV": {"permeation": 0.91, "diffusion": 1.09}, "rough_permeability": {"about": "By transition-state theory at each cell's highest top alone: (kT/h) × (q_top/q_gas) × exp(−E/kT) × L²/(3V) ÷ RT. E is the barrier to permeation with no zero-point energy, L the path's repeat and V the cell's volume. q_top is the partition function of the gas's vibrations there, less the lowest, and q_gas the free ideal gas's in a unit volume, both from the bottoms of their wells. Every method takes r²SCAN+rVV10's vibrations. For a dilute gas, the flux through a film is this times the difference in pressure, divided by the thickness. It leaves out other paths and tops, tunnelling, the film's own motion and any change in the film on heating. It's therefore uncertain by a power of ten at best, and by many where the barrier is high, the film is cold or the cells differ.", "median_log10_of_mol_per_m_s_Pa": {"25 °C": {"r²SCAN+rVV10": -30.0, "rev-vdW-DF2": -30.6, "PBE0-D3(BJ)": -28.4, "r²SCAN": -34.5}, "200 °C": {"r²SCAN+rVV10": -24.3, "rev-vdW-DF2": -24.7, "PBE0-D3(BJ)": -23.3, "r²SCAN": -27.1}, "400 °C": {"r²SCAN+rVV10": -21.4, "rev-vdW-DF2": -21.6, "PBE0-D3(BJ)": -20.6, "r²SCAN": -23.3}}, "r²SCAN+rVV10's_in_each_cell": {"25 °C": [-32.7, -31.2, -27.7, -30.0, -24.9], "200 °C": [-26.0, -25.2, -22.8, -24.3, -21.2], "400 °C": [-22.6, -22.1, -20.3, -21.4, -19.2]}}, "by_cell": {"cell 1": {"search": "The potential tried 82 windows and relaxed 102 hops among 80 sites, in 72,268 force calls. The path repeats after 14.9 Å. DFT was run at 3 of its 12 tops, and at 5 of rival paths. It found a dip beside the highest, and so searched on beyond that.", "highest_top": {"energy_above_the_free_gas_eV": {"r²SCAN+rVV10": 0.99, "rev-vdW-DF2": 0.92, "PBE0-D3(BJ)": 0.9, "r²SCAN": 1.28}, "r²SCAN+rVV10": {"it_is": "a converged saddle", "zero-point_energy_above_the_free_gas's_eV": 0.08, "gas's_wavenumbers_per_cm": [110, 200, 280, 300, 440, 1290, 1300, 1320, 1520, 1530, 3010, 3140, 3160, 3190], "gas's_bonds_Å": [1.083, 1.088, 1.09, 1.091], "nearest_contacts_Å": "H···Se 2.52, H···Se 2.53, H···Se 2.63, H···Se 2.74, H···Se 2.94, H···Ge 2.96", "gas's_Bader_charge": -0.05, "from_its_centre_to_the_untouched_film's_nearest_atom_Å": 1.84, "film's_largest_move_Å": "Se 1.62", "film's_strain_energy_eV": 0.68, "film's_bonds_changed": "none", "gas's_atoms_from_its_centre_Å": "C 0.00 0.00 0.00; H -0.03 -0.29 1.05; H 0.74 0.79 -0.13; H -0.98 0.34 -0.33; H 0.27 -0.86 -0.60", "film's_atoms_within_4_Å_of_that_centre": "Se 0.53 0.02 -2.94; Se -2.04 1.30 1.88; Se 1.85 -2.83 -0.37; Se -2.27 -2.65 -0.49; Se 1.59 2.69 1.65; Ge -0.35 -3.46 0.67; Se 2.45 -0.34 2.81; Se -2.15 2.88 -1.41; Se -0.74 -2.52 2.83; Se 3.65 0.57 -1.38; Ge 2.65 -1.38 -2.62"}}, "barrier_to_diffusion_eV": {"r²SCAN+rVV10": 1.23, "rev-vdW-DF2": 1.16, "PBE0-D3(BJ)": 1.2, "r²SCAN": 1.27}, "the_step_across_that_top_in_r²SCAN+rVV10": {"gas's_move_Å": 0.0, "film's_largest_move_Å": 0.0}}, "cell 2": {"search": "The potential tried 74 windows and relaxed 51 hops among 57 sites, in 36,174 force calls. The path repeats after 14.8 Å. DFT was run at 3 of its 11 tops, and at 6 of rival paths.", "highest_top": {"energy_above_the_free_gas_eV": {"r²SCAN+rVV10": 0.88, "rev-vdW-DF2": 0.92, "PBE0-D3(BJ)": 0.71, "r²SCAN": 1.14}, "r²SCAN+rVV10": {"it_is": "a converged saddle", "zero-point_energy_above_the_free_gas's_eV": 0.08, "gas's_wavenumbers_per_cm": [200, 240, 280, 300, 420, 1300, 1310, 1320, 1530, 1530, 3010, 3130, 3150, 3170], "gas's_bonds_Å": [1.087, 1.088, 1.089, 1.09], "nearest_contacts_Å": "H···Se 2.51, H···Se 2.63, H···Se 2.73, H···Ge 2.81, H···Ge 2.96, H···Se 2.97", "gas's_Bader_charge": -0.03, "from_its_centre_to_the_untouched_film's_nearest_atom_Å": 2.5, "film's_largest_move_Å": "Se 0.78", "film's_strain_energy_eV": 0.58, "film's_bonds_changed": "none", "gas's_atoms_from_its_centre_Å": "C 0.00 0.00 0.00; H 0.44 0.72 0.68; H -0.88 -0.49 0.42; H 0.75 -0.76 -0.20; H -0.29 0.52 -0.91", "film's_atoms_within_4_Å_of_that_centre": "Se -1.51 0.75 2.52; Se -1.11 -2.14 -2.05; Se 2.36 0.32 -2.13; Ge 0.76 -1.14 -3.14; Se 2.12 1.96 2.28; Se 0.13 -3.68 -0.68; Ge -0.11 2.66 2.64; Se -3.51 1.13 -0.82"}}, "barrier_to_diffusion_eV": {"r²SCAN+rVV10": 1.17, "rev-vdW-DF2": 1.22, "PBE0-D3(BJ)": 1.04, "r²SCAN": 1.18}, "the_step_across_that_top_in_r²SCAN+rVV10": {"gas's_move_Å": 5.4, "film's_largest_move_Å": 1.0, "smallest_ring_found_that_the_gas_passes_through": "our search found none, but can miss a large one", "top_above_the_minima_on_its_two_sides,_at_the_relaxations'_settings_eV": [0.5, 1.16]}}, "cell 3": {"search": "The potential tried 74 windows and relaxed 51 hops among 51 sites, in 40,416 force calls. The path repeats after 14.5 Å. DFT was run at 2 of its 3 tops, and at 7 of rival paths.", "highest_top": {"energy_above_the_free_gas_eV": {"r²SCAN+rVV10": 0.71, "rev-vdW-DF2": 0.6, "PBE0-D3(BJ)": 0.63, "r²SCAN": 0.97}, "r²SCAN+rVV10": {"it_is": "a converged saddle", "zero-point_energy_above_the_free_gas's_eV": 0.06, "gas's_wavenumbers_per_cm": [170, 190, 220, 260, 270, 1290, 1290, 1320, 1520, 1530, 3000, 3130, 3140, 3160], "gas's_bonds_Å": [1.088, 1.089, 1.091, 1.091], "nearest_contacts_Å": "H···Se 2.77, H···Se 2.81, H···Se 2.84, H···Se 2.92, H···Se 2.95, H···Se 3.00", "gas's_Bader_charge": -0.04, "from_its_centre_to_the_untouched_film's_nearest_atom_Å": 2.25, "film's_largest_move_Å": "Se 1.38", "film's_strain_energy_eV": 0.65, "film's_bonds_changed": "none", "gas's_atoms_from_its_centre_Å": "C 0.00 0.00 0.00; H -0.30 -0.47 0.93; H -0.31 1.04 0.01; H -0.48 -0.52 -0.83; H 1.09 -0.06 -0.10", "film's_atoms_within_4_Å_of_that_centre": "Se 1.07 0.93 -2.95; Se 1.39 -2.77 -1.26; Se -1.79 1.67 2.31; Se 1.30 -0.93 3.23; Se -1.79 -2.34 2.32; Ge 1.81 -1.33 -3.13; Ge -0.29 0.91 3.77; Se -0.77 3.85 -0.68"}}, "barrier_to_diffusion_eV": {"r²SCAN+rVV10": 1.01, "rev-vdW-DF2": 0.89, "PBE0-D3(BJ)": 0.96, "r²SCAN": 1.03}, "the_step_across_that_top_in_r²SCAN+rVV10": {"gas's_move_Å": 7.2, "film's_largest_move_Å": 0.5, "smallest_ring_found_that_the_gas_passes_through": "Ge₁₁Se₁₁", "top_above_the_minima_on_its_two_sides,_at_the_relaxations'_settings_eV": [1.01, 0.84]}}, "cell 4": {"search": "The potential tried 73 windows and relaxed 64 hops among 72 sites, in 44,594 force calls. The path repeats after 19.5 Å. DFT was run at 3 of its 11 tops, and at 1 of rival paths.", "highest_top": {"energy_above_the_free_gas_eV": {"r²SCAN+rVV10": 0.84, "rev-vdW-DF2": 0.87, "PBE0-D3(BJ)": 0.74, "r²SCAN": 1.1}, "r²SCAN+rVV10": {"it_is": "a converged saddle", "zero-point_energy_above_the_free_gas's_eV": 0.08, "gas's_wavenumbers_per_cm": [180, 200, 290, 310, 360, 1290, 1310, 1330, 1520, 1540, 3000, 3130, 3140, 3170], "gas's_bonds_Å": [1.086, 1.09, 1.09, 1.09], "nearest_contacts_Å": "H···Se 2.56, H···Se 2.69, H···Se 2.77, H···Se 2.88, H···Se 2.91, H···Se 2.91", "gas's_Bader_charge": -0.05, "from_its_centre_to_the_untouched_film's_nearest_atom_Å": 2.13, "film's_largest_move_Å": "Se 1.19", "film's_strain_energy_eV": 0.66, "film's_bonds_changed": "none", "gas's_atoms_from_its_centre_Å": "C 0.00 0.00 0.00; H -0.24 0.81 0.68; H -0.16 -0.95 0.50; H 1.04 0.07 -0.32; H -0.66 0.08 -0.86", "film's_atoms_within_4_Å_of_that_centre": "Se 1.54 -0.22 2.71; Se -2.40 -0.38 2.02; Se 0.60 0.20 -3.24; Se 1.80 2.85 0.07; Se 2.73 0.20 -2.24; Ge 1.75 2.14 2.35; Se -3.33 -0.75 -1.66; Ge 0.18 -2.16 -3.31"}}, "barrier_to_diffusion_eV": {"r²SCAN+rVV10": 1.07, "rev-vdW-DF2": 1.08, "PBE0-D3(BJ)": 1.04, "r²SCAN": 1.06}, "the_step_across_that_top_in_r²SCAN+rVV10": {"gas's_move_Å": 6.4, "film's_largest_move_Å": 0.8, "smallest_ring_found_that_the_gas_passes_through": "Ge₁₃Se₁₃", "top_above_the_minima_on_its_two_sides,_at_the_relaxations'_settings_eV": [1.01, 0.19]}}, "cell 5": {"search": "The potential tried 71 windows and relaxed 29 hops among 51 sites, in 23,358 force calls. The path repeats after 14.8 Å. DFT was run at 1 of its 11 tops, and at 1 of rival paths.", "highest_top": {"energy_above_the_free_gas_eV": {"r²SCAN+rVV10": 0.53, "rev-vdW-DF2": 0.42, "PBE0-D3(BJ)": 0.44, "r²SCAN": 0.79}, "r²SCAN+rVV10": {"it_is": "a converged saddle", "zero-point_energy_above_the_free_gas's_eV": 0.07, "gas's_wavenumbers_per_cm": [170, 210, 230, 280, 410, 1290, 1310, 1320, 1530, 1540, 2990, 3120, 3130, 3150], "gas's_bonds_Å": [1.088, 1.091, 1.092, 1.092], "nearest_contacts_Å": "H···Se 2.61, H···Se 2.79, H···Ge 2.88, H···Se 2.96, H···Se 2.98, H···Se 3.05", "gas's_Bader_charge": -0.04, "from_its_centre_to_the_untouched_film's_nearest_atom_Å": 2.56, "film's_largest_move_Å": "Se 1.05", "film's_strain_energy_eV": 0.47, "film's_bonds_changed": "none", "gas's_atoms_from_its_centre_Å": "C 0.00 0.00 0.00; H -0.32 -0.05 1.03; H 0.42 -0.96 -0.29; H 0.77 0.78 -0.07; H -0.86 0.23 -0.64", "film's_atoms_within_4_Å_of_that_centre": "Se 0.07 2.33 -2.04; Se -1.88 -2.36 0.98; Se 2.32 -1.04 1.98; Ge 2.35 1.68 -2.30; Se 0.39 1.55 3.55; Ge 3.88 -0.19 0.42; Se -3.81 0.54 -0.79"}}, "barrier_to_diffusion_eV": {"r²SCAN+rVV10": 0.74, "rev-vdW-DF2": 0.62, "PBE0-D3(BJ)": 0.7, "r²SCAN": 0.75}, "the_step_across_that_top_in_r²SCAN+rVV10": {"gas's_move_Å": 6.2, "film's_largest_move_Å": 0.3, "smallest_ring_found_that_the_gas_passes_through": "Ge₁₀Se₁₀", "top_above_the_minima_on_its_two_sides,_at_the_relaxations'_settings_eV": [0.72, 0.72]}}}, "notes_on_the_results": {"doubts": ["Across cell 1's highest top the gas's centre moves only 0.0 Å, so there it only turns or shifts, and a lower path may avoid that.", "In r²SCAN+rVV10 the gas stops in a dip beside cell 1's highest top, and the top beyond that dip wasn't found, so the value is only a lower bound for that path.", "The search in cell 1 stopped at its limit, so a lower path is more likely to have been missed there.", "At cell 1's lowest site, the film has settled 0.18 eV below its first form, even with the gas taken out, so that energy counts from the settled film."]}, "run_times": ["r²SCAN+rVV10 relaxation and vibrations of the free gas, in VASP (5 atoms): 632 s on 16 vCPUs (Intel Xeon).", "single points in r²SCAN+rVV10, then rev-vdW-DF2, then r²SCAN, then PBE0-D3(BJ), in VASP, 17 runs (5 to 107 atoms): 166 to 8,931 s each on 16 vCPUs (AMD EPYC, Intel Xeon).", "r²SCAN+rVV10 relaxation of the film alone, in VASP, 12 runs (102 atoms): 829 to 3,060 s each on 16 vCPUs (AMD EPYC, Intel Xeon).", "the search for sites and paths with the learned potential PET-MAD-S 1.6, 5 runs (107 atoms): 2,160 to 9,360 s each on 16 vCPUs (AMD EPYC, Intel Xeon).", "r²SCAN+rVV10 relaxation of the gas at a site, in VASP, 20 runs (107 atoms): 516 to 1,645 s each on 16 vCPUs (AMD EPYC, Intel Xeon).", "r²SCAN+rVV10 search for the saddle at a top, in VASP, 33 runs (107 atoms): 1,024 to 5,501 s each on 16 vCPUs (AMD EPYC, Intel Xeon).", "r²SCAN+rVV10 relaxations from both sides of the highest top, in VASP, 5 runs (107 atoms): 3,075 to 9,919 s each on 16 vCPUs (AMD EPYC, Intel Xeon).", "single points in r²SCAN+rVV10, in VASP, 10 runs (102 atoms): 711 to 1,184 s each on 16 vCPUs (AMD EPYC, Intel Xeon).", "r²SCAN+rVV10 vibrations of the gas in the held film, in VASP, 10 runs (107 atoms): 4,878 to 9,377 s each on 16 vCPUs (AMD EPYC, Intel Xeon)."]}